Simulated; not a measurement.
{"formula": "K2Al2Sb2O7", "space_group": "P-3m1", "property": "spin–orbit splittings at the band edges", "method": {"name": "r²SCAN with spin–orbit coupling", "program": "dft", "known_error": "In our tests on 11 semiconductors with no atom heavier than tellurium, r²SCAN's split-off energies were typically 5% under the measured ones (in Carrier and Wei, arXiv:cond-mat/0403409), while its gaps are usually too narrow, and its spin splittings have had only one test against measurement (Sakano et al., arXiv:1205.3005)."}, "notes": ["The bands, and so the gap, were made self-consistent with spin–orbit coupling, with no atom moved.", "The crystal has an inversion, which with time reversal keeps every level twofold, so no band's spins are split.", "Coordinates of k are in the reciprocal axes of the conventional cell.", "The remaining notes are on the crystal's structure and ground state.", "The gap in r²SCAN is typically 20 to 30% too narrow, by our tests."], "structure": {"cell": {"a": 5.654, "c": 8.046}, "sites": [["K", "2d", "1/3", "2/3", 0.4086], ["Al", "2c", 0, 0, 0.213], ["Sb", "2d", "1/3", "2/3", 0.8443], ["O", "1a", 0, 0, 0], ["O", "6i", 0.1686, 0.8314, 0.7086]], "relaxed_in": "r²SCAN", "starting_structure": "a measured one from the Crystallography Open Database"}, "values": {"r²SCAN_gap_without_the_coupling_eV": 3.85, "r²SCAN_gap_with_the_coupling_eV": 3.84, "valence_top_at": "near k = (0.08, 0.08, 0)", "conduction_bottom_at": "K", "valence_spin_splitting_meV": 0, "valence_spin_splitting_coefficient_α_eV_Å": 0, "conduction_spin_splitting_meV": 0, "conduction_spin_splitting_coefficient_α_eV_Å": 0}, "ground_state": {"method": "r²SCAN", "program": "dft", "energy_above_hull_meV_per_atom": 0, "magnetic_order": "none"}, "notes_on_the_results": {"notes": ["Without the coupling, neither edge is a threefold level that lies clear of the other bands, so no split-off energy is given."]}, "run_times": {"this_property": ["r²SCAN+SOC single point with band energies (13 atoms, 48 k-points, with a search for the band edges over many further k-points): 6 s on 16 vCPUs (AMD EPYC)."]}}